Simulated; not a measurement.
{"formula": "BaNi4Ga2", "space_group": "P4_2/mnm", "property": "electric field gradients and quadrupole couplings", "method": {"name": "r²SCAN", "program": "our DFT code", "known_error": "In our tests on 74 crystals, none a known magnet or with a U, 83 quadrupole couplings lay typically 10% from the measured ones, but small ones can be far off, and in four salts with nearly degenerate d orbitals Fe's Mössbauer splittings were mostly 1.6 to 3 times too large."}, "notes": ["The gradients are for atoms at rest. Vzz is the tensor's principal value of largest size. A coupling is the size of eQVzz/h, for the isotope's tabulated quadrupole moment Q (Stone, IAEA, INDC(NDS)-0833, 2021).", "The gradient at Ni is less sure than the known error says. In our repeats of gradients over 0.3 × 10²¹ V/m² that passed our other checks, our DFT code's and VASP's sizes differed by over a quarter at 17 of 48 sites of Ni and 12 of 44 of Ir, against 4% of all others.", "The gradients are those of the magnetic state, whose order, uneven filling of the orbitals or slight distortion can give a site a gradient or an asymmetry that the structure's symmetry forbids. Where it makes a site's atoms differ, the largest is given. An NQR line leaves out the hyperfine field of that order, which would split it."], "caution": "Some of these results are doubtful; see the notes after them.", "structure": {"cell": {"a": 7.775, "c": 3.649}, "sites": [["Ba", "2a", 0, 0, 0], ["Ni", "8i", 0.1368, 0.5768, 0], ["Ga", "4f", 0.2689, 0.2689, 0]], "relaxed_in": "r²SCAN", "starting_structure": "a guess, made by putting other elements into a known structure and scaling its cell"}, "values": {"sites": {"Ba": {"Vzz_1e21_V_per_m2": 13.4, "asymmetry": 0.33, "isotope": "137Ba", "quadrupole_coupling_size_MHz": 76.4, "highest_NQR_line_MHz": 38.9}, "Ni": {"Vzz_1e21_V_per_m2": 0.45, "asymmetry": 0.87, "isotope": "61Ni", "quadrupole_coupling_size_MHz": 1.76, "highest_NQR_line_MHz": 0.983}, "Ga": {"Vzz_1e21_V_per_m2": 11.1, "asymmetry": 0.12, "Vzz_axis": "at right angles to c", "isotope": "69Ga", "quadrupole_coupling_size_MHz": 45.8, "highest_NQR_line_MHz": 23.0}}}, "ground_state": {"method": "r²SCAN", "program": "our DFT code", "energy_above_hull_meV_per_atom": 195, "magnetic_order": "ferromagnetic"}, "notes_on_the_results": {"notes": ["Among the atoms of Ga, Vzz lies along 2 different directions.", "By Löwdin's projections, Ga's p orbital along the axis of Vzz holds 0.64 electrons, and the two across it 0.88 each on average. These counts move charge from anions to cations, so they compare only between sites with like neighbours, and to about 0.03 electron. In our tests such counts followed large changes of a gradient, but not always those of about 10%.", "At Ba and Ni, a coarser mesh of k-points may change the gradient by up to a quarter, or by 0.04 × 10²¹ V/m² where it is small.", "Where the asymmetry is near 1, Vzz's sign and axis say little.", "The remaining notes are on the crystal's structure and ground state.", "DFT often gives a metal weak moments that the real one lacks, so this one's may not be real."]}, "run_times": {"this_property": ["Our DFT code, r²SCAN single point with electric field gradients, 2 runs (14 atoms, spin-polarised): 64 s (400 k-points) and 1.9 min (768 k-points) on 16 vCPUs (Intel Xeon).", "Our DFT code, r²SCAN single point (14 atoms, 400 k-points, spin-polarised): 48 s on 16 vCPUs (Intel Xeon).", "Together these used 61 vCPU-minutes."]}}